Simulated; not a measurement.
{"formula": "Tl4Pm3BiS8", "space_group": "R-3m", "property": "band gap", "method": {"name": "HSE06, without phonons or spin–orbit coupling", "program": "Our DFT code (and our DFT code for the ground state's spin–orbit coupling)", "known_error": "We have no test on a narrow gap among heavy atoms with 4f electrons in the core, and in our tests on 56 compounds of Tl, Pb or Bi, HSE06 without spin–orbit coupling missed the measured gap by 0.5 eV on average, and was usually too wide."}, "notes": ["Whether the gap is direct is left open, since the calculated cell is nearly 4 copies of a smaller one, whose bands it folds together.", "Real 4f levels can lie within the gap, and absorb light below it.", "The remaining notes are on the crystal's structure and ground state.", "Pm is calculated as trivalent, with its 4f electrons held in the core, so their moment and levels are left out. Its PAW file is pslibrary's, regenerated with an added f projector that was set by agreement with VASP."], "caution": "Some of these results are doubtful; see the notes after them.", "values": {"band_gap_eV": 1.64, "gap_type": null, "least_direct_gap_eV": null, "band_gap_with_spin_orbit_eV": null}, "structure": {"cell": {"a": 8.219, "c": 22.251}, "sites": [["Tl", "3a", 0, 0, 0], ["Tl", "9e", 0.5, 0, 0], ["Pm", "9d", 0.5, 0, 0.5], ["Bi", "3b", 0, 0, 0.5], ["S", "6c", 0, 0, 0.2353], ["S", "18h", 0.1662, 0.8338, 0.0975]], "relaxed_in": "r²SCAN+rVV10", "starting_structure": "a calculated one from the Alexandria database"}, "ground_state": {"method": "r²SCAN+rVV10", "program": "Our DFT code, and our DFT code for spin–orbit coupling", "energy_above_hull_meV_per_atom": 0, "band_gap_eV": 1.32, "band_gap_with_spin_orbit_eV": 0.55, "magnetic_order_without_4f_moments": "none"}, "notes_on_the_results": {"notes": ["The gap with spin–orbit coupling isn't calculated in HSE06, since the build that ran it can't add the coupling with 4f electrons in the core. The change that the coupling makes in the ground state's gap can't stand in for HSE06's, since that gap is closed or may be inverted.", "Spin–orbit coupling, which is left out, may narrow this gap, or close or invert one so narrow.", "The remaining notes are on the crystal's structure and ground state.", "The earlier builds can't add it with PAW files that hold 4f electrons in the core. The two runs' gaps are 0.55 eV with the coupling and 1.31 eV without it, and the gap that is given adds that change to the ground state's own."]}, "run_times": {"this_property": ["Our DFT code, HSE06 single point (16 atoms, 50 k-points): 1.9 min on 16 vCPUs (Intel Xeon)."]}}